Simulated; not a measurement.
{"formula": "Na2HgSiS4", "space_group": "I-4", "property": "spin–orbit splittings at the band edges", "method": {"name": "r²SCAN with spin–orbit coupling", "program": "dft", "known_error": "In our tests on 11 semiconductors with no atom heavier than tellurium, r²SCAN's split-off energies were typically 5% under the measured ones (in Carrier and Wei, arXiv:cond-mat/0403409), while its gaps are usually too narrow, and its spin splittings have had only one test against measurement (Sakano et al., arXiv:1205.3005)."}, "notes": ["The bands, and so the gap, were made self-consistent with spin–orbit coupling, with no atom moved.", "Coordinates of k are in the reciprocal axes of the conventional cell.", "The remaining notes are on the crystal's structure and ground state.", "The gap in r²SCAN+rVV10 is typically 20 to 30% too narrow, by our tests."], "values": {"r²SCAN_gap_without_the_coupling_eV": 2.65, "r²SCAN_gap_with_the_coupling_eV": 2.65, "valence_top_at": "near k = (0.47, 0.51, 0.01)", "conduction_bottom_at": "Γ", "valence_spin_splitting_meV": 6, "valence_spin_splitting_coefficient_α_eV_Å": 0.12, "conduction_spin_splitting_meV": 0, "conduction_spin_splitting_coefficient_α_eV_Å": "under 0.05"}, "structure": {"cell": {"a": 6.337, "c": 9.466}, "sites": [["Na", "2a", 0, 0, 0], ["Na", "2c", 0, 0.5, 0.25], ["Hg", "2b", 0, 0, 0.5], ["Si", "2d", 0, 0.5, 0.75], ["S", "8g", 0.1954, 0.2881, 0.6345]], "relaxed_in": "r²SCAN+rVV10", "starting_structure": "a calculated one, made by putting other elements into a structure from the Materials Project or the Crystallography Open Database and relaxing it with the learned potential PET-OMat"}, "ground_state": {"method": "r²SCAN+rVV10", "program": "dft", "energy_above_hull_meV_per_atom": 35, "magnetic_order": "none"}, "notes_on_the_results": {"notes": ["Without the coupling, neither edge is a threefold level that lies clear of the other bands, so no split-off energy is given.", "Spins at the valence edge: the band's two branches lie 6.4 meV apart. The edge lies 0.033 Å⁻¹ from the zone-boundary point k = (0.5, 0.5, 0), where time reversal makes them meet, and 1.8 meV higher than the band there. Near that point they part by 2αk, with a linear coefficient α of 0.12 eV Å along [1 −3 0], under 0.05 along [3 1 0], and next to nothing at right angles to both. The spins turn the opposite way to k as k goes round the point, in Dresselhaus's pattern. Their component along any one axis makes up at most 89% of their squared length, with each direction of k weighted by its splitting squared. The points that are equivalent to it, or nearly, have other axes, and over them all the share is 50%. Rashba's pattern makes up 0% of the spins' squared length, with the same weights.", "Spins at the conduction edge: the band's two branches lie within 1 meV of each other. Near Γ they have no splitting that is linear in k, or one with a coefficient under 0.05 eV Å. The fit gives about 0.009, which is too small to be resolved here.", "The remaining notes are on the crystal's structure and ground state.", "The crystal's relaxation began in space group C2 with 8 atoms in the primitive cell, and ended within 0.03 Å of the higher symmetry of space group I-4."]}, "run_times": {"this_property": ["r²SCAN single point, 2 runs (8 atoms): 5 s (48 k-points) and 13 s (192 k-points) on 4 vCPUs (Intel Xeon).", "r²SCAN single point with band energies, 3 runs (8 atoms, 48 k-points): from 10 s (bands at 18 k-points) to 19 s (bands at 120 k-points) on 4 vCPUs (Intel Xeon), summing to 40 s.", "r²SCAN+SOC single point with band energies (8 atoms, 48 k-points, with a search for the band edges over many further k-points): 11 s on 16 vCPUs (AMD EPYC).", "Together these used 6.8 vCPU-minutes."]}}